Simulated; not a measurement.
{"formula": "Fr2VOF4·H2O", "space_group": "C2/c", "property": "relaxed structure and formation energy", "method": {"name": "r²SCAN+U (U = 1 eV on V)", "program": "dft", "known_error": "On oxides and halides with a U in our tests, it missed measured formation enthalpies by 0.03 eV per atom and volumes by 1% on average."}, "notes": ["DFT took every step of the relaxation. No distortion of lower symmetry was looked for, except any that an order of spins or orbitals brings, so the crystal may be unstable against one.", "The values with spin–orbit coupling rest on a further run, with no atom moved and the spins started along c. All the others leave it out.", "The hull is built from a list of measured and predicted phases of these elements, in the same method. Most of those were relaxed by a learned potential and then loosely by DFT, which in a few left the potential's cell as it was.", "The energies of the metals with a U, and of O₂, F₂ and Cl₂, each have a shift that is fitted to measured formation enthalpies.", "In our tests on fluorides of Cr and Co, the method favoured the metal's higher valence by about 0.2 eV per metal atom, which bears on the energy above the hull.", "A label such as Fr1 counts that element's sites, in the structure's order.", "Our list of phases has no other structure of this formula, so none was compared.", "Nearly all the compounds of Fr from which the hull is built are copies of like elements' compounds, so a missing competing phase is likelier than usual.", "Francium has no stable isotope, so this crystal is radioactive.", "In our tests on five chlorides and bromides, the gap in r²SCAN with a U was up to 1.5 eV too narrow. We have tested no fluoride, whose gap may be several eV too narrow.", "r²SCAN+U can choose the wrong magnetic order, or give one to a crystal that really has none.", "A U can give moments to a compound with one d electron that really has none, as it does the metal SrVO₃, and VO₂, whose ions really pair."], "caution": "Some of these results are doubtful; see the notes after them.", "values": {"formation_energy_eV_per_atom": -2.475, "energy_above_hull_meV_per_atom": 0, "band_gap_eV": 2.33, "gap_is_direct": true, "least_direct_gap_eV": 2.33, "density_g_per_cm3": 5.51, "volume_Å3_per_atom": 16.64, "magnetic_order": "ferromagnetic", "kind_of_order_is_decided_in_this_method": false, "net_moment_μB_per_formula_unit": 1.0, "formation_energy_with_spin_orbit_eV_per_atom": -2.475, "band_gap_with_spin_orbit_eV": 2.33, "dimensions_of_bonding": 3, "is_polar": false, "nearest_neighbours_Å": {"O–H": 0.98, "V–O": 1.62, "H–F": 1.72, "V–F": 1.92, "Fr–F": 3.01}, "neighbours": {"Fr1": "8 F at 3.01 to 3.67 Å and 3 O (2 at 3.35 and 1 at 3.38 Å)", "Fr2": "8 F at 3.07 to 3.70 Å and 4 O (2 at 3.30 and 2 at 3.55 Å) [1 more O at 3.73 Å]", "V": "2 O at 1.62 and 2.27 Å and 4 F (2 at 1.92 and 2 at 1.95 Å) [VO₂F₄ octahedron, uneven bonds, angles 80 to 100°]", "O1": "1 V at 1.62 Å and 5 Fr (2 at 3.30, 1 at 3.38 and 2 at 3.55 Å)", "O2": "2 H at 0.98 Å (111° apart), 1 V at 2.27 Å and 2 Fr at 3.35 Å", "H": "1 O at 0.98 Å, facing 1 F at 1.72 Å (O–H···F 168°)", "F1": "1 H at 1.72 Å (bonded to another atom), 1 V at 1.95 Å and 4 Fr (2 at 3.17, 1 at 3.39 and 1 at 3.67 Å)", "F2": "1 V at 1.92 Å and 4 Fr at 3.01 to 3.70 Å"}, "shortest_distances_of_other_pairs_Å": {"Fr–V": 3.79, "Fr–Fr": 3.91}, "lowest_mixture_of_other_formulas": [{"formula": "Fr3V2O2F7", "space_group": "C2/c", "share_of_atoms": 0.424, "formation_energy_eV_per_atom": -2.993, "structure_is_by_analogy": true}, {"formula": "Fr3VOF5", "space_group": "I4mm", "share_of_atoms": 0.303, "formation_energy_eV_per_atom": -2.954, "structure_is_by_analogy": true}, {"formula": "H2O", "space_group": "Cmc2_1", "share_of_atoms": 0.273, "formation_energy_eV_per_atom": -1.094, "structure_is_from": "the Materials Project"}], "energy_above_that_mixture_meV_per_atom": -12}, "structure": {"cell": {"a": 6.591, "b": 15.721, "c": 7.071, "beta": 92.72}, "sites": [["Fr", "4e", 0, 0.0532, 0.25], ["Fr", "4e", 0, 0.7531, 0.25], ["V", "4e", 0, 0.3715, 0.25], ["O", "4e", 0, 0.2682, 0.25], ["O", "4e", 0, 0.5156, 0.25], ["H", "8f", 0.0427, 0.449, 0.8585], ["F", "8f", 0.1662, 0.39, 0.0334], ["F", "8f", 0.2346, 0.3927, 0.4134]], "relaxed_in": "r²SCAN+U (U = 1 eV on V)", "before_relaxation": {"source": "a guess, made by putting other elements into another crystal's structure, with its cell estimated from like compounds, by learned potentials and a fit to DFT's volumes", "space_group": "C2/c", "cell": {"a": 6.54, "b": 15.95, "c": 7.107, "beta": 93.61}, "sites": [["Fr", "4e", 0, 0.0494, 0.25], ["Fr", "4e", 0, 0.751, 0.25], ["V", "4e", 0, 0.3734, 0.25], ["O", "4e", 0, 0.2691, 0.25], ["O", "4e", 0, 0.5122, 0.25], ["H", "8f", 0.0406, 0.4518, 0.8614], ["F", "8f", 0.1608, 0.3896, 0.0238], ["F", "8f", 0.2494, 0.3945, 0.4074]]}}, "notes_on_the_results": {"notes": ["The lowest orders that were compared lie within 1 meV per magnetic atom of each other, so in this method the crystal would order only below about 10 K, if at all, unless other pairs of spins couple more strongly.", "The formation energy is relative to bcc Fr (a calculated form, as the solid has never been made), V's fitted energy, O₂'s fitted energy, H₂ molecules and F₂'s fitted energy.", "The relaxed crystal is itself among the listed phases, one built by analogy with a form of Cs₂VO₂H₂F₄.", "The magnetic order is undecided, since the lowest states are too close to rank with confidence.", "The gap depends on the order: in r²SCAN+U and on the same k-points, another state, with opposed spins and no net moment, has a gap that is 0.07 eV wider.", "Occupations of the d shells' natural orbitals, out of 1 for each spin, with U = 1 eV on V: V, majority 0.99, 0.36, 0.28, 0.27, 0.21 and minority 0.31, 0.22, 0.21, 0.20, 0.09.", "The electrons with a U may settle in several states, and this is the lowest that a search found in this cell.", "The band gap is direct, at the zone-boundary point k = (0.5, 0.5, −0.5). Both edges of the gap belong to the majority spin. The valence bands are as high at a point near k = (0.6, 0, −0.33), to within 0.01 eV. Here k is in the reciprocal axes of the conventional cell."]}, "run_times": {"relaxation_and_ground_state": ["r²SCAN+U single point, 15 runs (spin-polarised): from 11 s (22 atoms, 36 k-points, light settings) to 88 s (22 atoms, 108 k-points) on 16 vCPUs, summing to 7.2 min.", "r²SCAN+U single point, 3 runs (22 atoms, light settings): from 54 s (16 k-points, spin-polarised) to 63 s (36 k-points) on 4 vCPUs (Intel Xeon), summing to 3.0 min.", "r²SCAN+U search for the lowest filling of the orbitals, 2 runs (22 atoms, 6 k-points, spin-polarised, light settings): 33 to 42 s each on 4 vCPUs (Intel Xeon).", "r²SCAN+U relaxation (22 atoms, 36 k-points, spin-polarised, 10 steps): 1.7 min on 16 vCPUs (AMD EPYC).", "r²SCAN+U single point with band energies, 4 runs (22 atoms, spin-polarised): from 17 s (3×3×3 k-mesh, bands at 16 k-points) to 85 s (108 k-points, bands at 10 k-points) on 16 vCPUs, summing to 3.3 min.", "r²SCAN+U+SOC single point with band energies (22 atoms, 3×3×3 k-mesh, bands at 16 k-points): 3.5 min on 16 vCPUs (Intel Xeon).", "Together these used 4.4 vCPU-hours."]}}